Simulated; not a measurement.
{"formula": "SrAgRhF6", "space_group": "P312", "property": "Raman spectrum", "method": {"name": "harmonic modes at Γ, from force constants, Born charges and Raman tensors by perturbation theory in r²SCAN, with Placzek's formula for a powder's areas at 532 nm and 300 K, off resonance", "program": "The DFT code, with our own scripts for the modes, their symmetries and their areas", "known_error": "In our tests on 40 insulators, half of 110 measured Raman lines were met within 1.4%, and nine in ten within 7%; none of those crystals had an imaginary mode at Γ."}, "notes": ["Strongest means of largest area. Widths aren't calculated, and a narrow line may stand taller.", "Only a few kinds of bond are examined in naming a mode's motion, so it may also stretch others.", "Stability away from Γ wasn't calculated.", "The remaining notes are on the crystal's structure and ground state.", "r²SCAN puts Cu's and Ag's filled d levels too high, so such a compound's gap is typically 1 to 2 eV too narrow, and can close."], "caution": "Some of these results are doubtful; see the notes after them.", "values": {"lines_allowed_by_symmetry": 11, "strongest_line_cm-1": null, "strongest_line_percent_of_area": null, "strongest_line_efficiency_1e-9_per_cm_per_sr": null, "total_efficiency_1e-9_per_cm_per_sr": null, "lines": [{"frequency_cm-1": 83, "symmetry": "E", "area_percent_of_strongest": null, "kinetic_energy_and_motion": "F 66%, Ag 29%"}, {"frequency_cm-1": 122, "symmetry": "E", "area_percent_of_strongest": null, "kinetic_energy_and_motion": "Sr 43%, F 29%, Ag 28%"}, {"frequency_cm-1": 172, "symmetry": "E", "area_percent_of_strongest": null, "kinetic_energy_and_motion": "F 43%, Sr 32%, Rh 18%"}, {"frequency_cm-1": 213, "symmetry": "E", "area_percent_of_strongest": null, "kinetic_energy_and_motion": "F 84%; bends RhF₆ groups"}, {"frequency_cm-1": 221, "symmetry": "A1", "area_percent_of_strongest": null, "kinetic_energy_and_motion": "F 100%; bends RhF₆ groups"}, {"frequency_cm-1": 245, "symmetry": "E", "area_percent_of_strongest": null, "kinetic_energy_and_motion": "F 97%; bends RhF₆ groups"}, {"frequency_cm-1": 288, "symmetry": "E", "area_percent_of_strongest": null, "kinetic_energy_and_motion": "F 88%; bends RhF₆ groups"}, {"frequency_cm-1": 316, "symmetry": "A1", "area_percent_of_strongest": null, "kinetic_energy_and_motion": "F 100%; bends RhF₆ groups"}, {"frequency_cm-1": 482, "symmetry": "E", "area_percent_of_strongest": null, "kinetic_energy_and_motion": "F 99%; stretches Rh–F antisymmetrically"}, {"frequency_cm-1": 485, "symmetry": "E", "area_percent_of_strongest": null, "kinetic_energy_and_motion": "F 67%, Rh 33%; stretches Rh–F antisymmetrically"}, {"frequency_cm-1": 528, "symmetry": "A1", "area_percent_of_strongest": null, "kinetic_energy_and_motion": "F 100%; stretches Rh–F symmetrically"}], "optical_modes_by_where_symmetry_allows_them": {"Raman": "3A1", "infrared": "5A2", "Raman and infrared": "8E"}, "mean_electronic_permittivity": 2.54}, "structure": {"cell": {"a": 5.774, "c": 4.96}, "sites": [["Ag", "1a", 0, 0, 0], ["Sr", "1d", "1/3", "2/3", 0.5], ["Rh", "1e", "2/3", "1/3", 0], ["F", "6l", 0.3882, 0.0447, 0.7728]], "relaxed_in": "r²SCAN", "starting_structure": "a calculated one from the Alexandria database"}, "ground_state": {"method": "r²SCAN", "program": "dft", "energy_above_hull_meV_per_atom": 49, "magnetic_order": "none"}, "notes_on_the_results": {"notes": ["By the unsettled areas, the line of largest area, at 528 cm⁻¹ and of symmetry A1, has an efficiency of 78.4 × 10⁻⁹ per cm and steradian, and 32% of the area of all the transverse lines. Together, they have 242 × 10⁻⁹ per cm and steradian.", "No strongest line or area counts as a value, since the structure is unstable as calculated.", "In the vibration at 528 cm⁻¹, with the largest move of an atom taken as 0.1 Å, the first-order changes of length include +0.10 Å for Rh–F (1.99 Å long) and −0.08 Å for Sr–F (2.45 Å long).", "With a least direct gap of only 2.54 eV in r²SCAN, the Raman strengths are rough, and in our test a gap of 1.2 eV gave ZnO the wrong strongest line. They grow fast as a gap narrows, so any error in the gap shows in them, and a laser of 2.33 eV that is near the real gap, or above it, gives other strengths, by resonance.", "An imaginary frequency means that in r²SCAN the crystal would distort along that vibration. Moving the atoms along the vibration at 43i cm⁻¹ would lower the space group to P3.", "Polar modes are given at their transverse frequencies, with only the Raman area that is scattered within about 15 cm⁻¹ of those. Their longitudinal and oblique waves scatter at other frequencies, up to 553 cm⁻¹, and are left out of the lines, the total and the shares.", "An imaginary mode, A2 at 43i cm⁻¹, isn't Raman-active, and so isn't among the lines."]}, "run_times": {"this_property": ["r²SCAN DFPT Γ-point phonons, permittivity and Born charges with their ground state (9 atoms, 150 k-points, further k-points of its own for the field's response): 29 s on 16 vCPUs (AMD EPYC).", "r²SCAN DFPT Raman tensors and χ⁽²⁾ with their ground state (9 atoms, 80 k-points, further k-points of its own for the field's response): 29 s on 16 vCPUs (AMD EPYC).", "Together these used 15 vCPU-minutes."]}}